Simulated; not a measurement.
{"step": "Al(CH3CH(CH2)CH3)(Me-amd)* → Al(Me-amd)* + CH3CH(CH2)CH3*", "abbreviations": {"CH3CH(CH2)CH3": "isobutyl, C4H9", "Me-amd": "N,N'-dimethylacetamidinate, C4H9N2"}, "face": "CoAl(110)", "about": "Part of a network of reactions for the thermal atomic layer deposition of CoAl on itself. The slab was cut from the crystal at rev-vdW-DF2's lattice (a = 2.839 Å), and is 6.2 Å thick, with its lowest 50% of atoms held and Al and Co outermost. It's the face that NiAl and RhAl have lowest in rev-vdW-DF2, and its surface energy is 5% above that of CoAl's own lowest, (210), at the middle of the film's range of chemical potentials. In rev-vdW-DF2's tests of this slab with Cl, CO and an adatom, a finer k-mesh than the energies' moved an energy of adsorption by up to 0.02 eV (0.8%), a wider cell (where the site was the same) by 0.006 eV (0.3%), and more held layers by 0.04 eV (1.9%), where the percentages are of those energies' mean size. The clean slab has no moment in rev-vdW-DF2, but r²SCAN+rVV10 has a magnetic state that is 41 meV an atom lower, which isn't used.", "method": "Plane-wave PAW DFT in our DFT code. rev-vdW-DF2 made the structures and vibrations, from starts that learned potentials proposed, and r²SCAN+rVV10, optB88-vdW and RPBE are single points on those structures. optB88-vdW is close kin to rev-vdW-DF2, so their agreement shows little, and RPBE has no dispersion, so it binds large fragments too weakly. A star marks what is adsorbed. Each fragment is alone in its cell on a clean face, where a film that grows is crowded and rough. Energies are electronic, with no zero-point energy unless they say so. The slab is Al56Co56, with its lowest 56 atoms held, in a cell of 1.60 nm² by 25 Å, with a dipole correction. Its k-mesh is 2×2 shifted for structures and 2×2 shifted for energies, which are extrapolated from a Gaussian smearing of 0.2 eV. Each energy had a search for lower electronic states. rev-vdW-DF2's also tested for a magnet, and the other methods have spin only where it found one. Wavenumbers are with the slab held still, so by the reduced mass the stretch of a bond to one of its atoms is too low, by up to about half where that atom is much the lighter. Reactants and products are each at their lowest found, and apart, from runs that aren't among those timed here. Atoms count as bonded within 1.22 times the sum of their covalent radii plus 0.1 Å, and hollows of different stacking aren't told apart.", "search": "The learned potential PET-MAD began 18 scans and 40 guesses with the bonds half made, and refined the lowest, which it also tried at 24 other places. Another learned potential climbed from 32 copies of the lowest tops. DFT tried 3 of the lowest paths, and a lower one may exist. Moves between sites and conformers are taken to be faster than the step. One calculator jumped between all these structures, which is the likely cause of any warning on its trajectory's energy.", "known_errors": ["Against 15 barriers of small molecules on Ru, Rh, Ir and NiAl, derived from measurements (three are those of functionals that match molecular beams, one of them RPBE), the mean absolute error was 0.41 eV (46% of the mean size) in rev-vdW-DF2, 0.50 (55%) in r²SCAN+rVV10, 0.35 (39%) in optB88-vdW and 0.16 (18%) in RPBE. On average rev-vdW-DF2 put the 7 from the gas 0.56 eV (77%) too low, the 5 splittings on the surface 0.29 eV (31%) too low and the 3 recombinations 0.28 eV (22%) too high. In rev-vdW-DF2, 29 differences between them of over 0.2 eV (0.87 on average) were 58% off, and 86% had the right sign. So rev-vdW-DF2 missed our pass mark (0.2 eV and 25%, with differences under 50% off and 85% right in sign). RPBE met it. Trends between faces are barely tested. No measured case had a halogen, a precursor or a large ligand, or was on Mo or a silicide.", "In all 26 whole reactions that were checked against tabulated enthalpies (of metal halides, carbonyls and RuO₄), all four methods put the way from the gaseous precursor to the film too far uphill, by a mean 1.6 to 1.9 eV a molecule (47% to 57% of the mean size). Their spread doesn't show this error, and how it's shared among the steps is unknown.", "A random 162 steps were searched again on PET-MAD alone, about three times as hard and from another seed. In rev-vdW-DF2 its top was over 0.1 eV lower (about 14% of a typical barrier) in 24, and that much higher in 11. Only 10 of the lower ones were converged saddles that lead to the products, and those were at most 0.5 eV lower.", "As a test of the program alone, VASP made r²SCAN+rVV10 single points on the same structures for 1099 steps of smaller fragments without spin. Its barriers differed from our DFT code's by a mean 0.004 eV (0.6% of their mean size), and by at most 0.03."], "outcome": "The top is a saddle that was converged on DFT's forces, with a negative curvature along its mode. DFT relaxations from its two sides gave the structures before and after it. Those could stop at 0.05 eV/Å, so either may be a shelf and no true minimum.", "top_above_the_reactants_eV": {"rev-vdW-DF2": 0.25, "r²SCAN+rVV10": 0.16, "optB88-vdW": 0.36, "RPBE": 0.21, "range": "0.20 eV, 82% of their mean size (0.20 eV without RPBE)"}, "reaction_energy_eV": {"rev-vdW-DF2": -0.16, "r²SCAN+rVV10": -0.29, "optB88-vdW": -0.01, "RPBE": -0.45, "range": "0.44 eV, 193% of their mean size (0.28 eV without RPBE)", "signs": "too near zero to tell"}, "rates": {"about": "By transition-state theory, at kT/h over the highest in free energy of the top and the two sides, with no tunnelling, diffusion or count of equivalent paths. Where two fragments meet, a constant is per site, and is to be multiplied by both coverages. The adsorbate's atoms vibrate harmonically on a rigid slab, with imaginary modes and those under 50 cm⁻¹ raised to that, which understates the entropy of what is loosely bound.", "°C": [200, 300, 400], "forward": {"rev-vdW-DF2_zero_point_change_to_the_top_eV": -0.08, "rev-vdW-DF2_prefactor_over_the_top_at_300_°C_per_s": "5.1e+13", "log10_rate_constant_per_s": {"rev-vdW-DF2": [11.8, 12.2, 12.5], "r²SCAN+rVV10": [12.8, 13.0, 13.1], "optB88-vdW": [10.6, 11.2, 11.7], "RPBE": [12.2, 12.6, 12.8], "range": [2.2, 1.8, 1.4], "range_without_RPBE": [2.2, 1.8, 1.4]}}, "backward": {"rev-vdW-DF2_zero_point_change_to_the_top_eV": 0.0, "rev-vdW-DF2_prefactor_over_the_top_at_300_°C_per_s": "1.6e+12", "log10_rate_constant_per_s": {"rev-vdW-DF2": [7.8, 8.6, 9.1], "r²SCAN+rVV10": [7.4, 8.2, 8.8], "optB88-vdW": [8.3, 8.9, 9.4], "RPBE": [5.1, 6.4, 7.2], "range": [3.2, 2.5, 2.2], "range_without_RPBE": [0.9, 0.7, 0.6]}}}, "in_rev-vdW-DF2": {"apart": {"Al(CH3CH(CH2)CH3)(Me-amd)*": "Al to 2 Al and 2 Co; N to 1 Co", "Al(Me-amd)*": "Al to 2 Al and 2 Co", "CH3CH(CH2)CH3*": "C to 1 Al and 2 Co"}, "along_the_path": {"before": {"eV_against_the_top_on_the_structures_mesh": -0.07, "parting_Al1–C2_Å": 2.4, "bonded": "Al to 2 Al and 2 Co; C to 1 Co; H to 1 Co"}, "top": {"eV_against_the_top_on_the_structures_mesh": 0.0, "parting_Al1–C2_Å": 3.31, "bonded": "Al to 2 Al and 2 Co; C to 1 Al and 1 Co; H to 1 Co"}, "after": {"eV_against_the_top_on_the_structures_mesh": -0.1, "parting_Al1–C2_Å": 3.51, "bonded": "Al to 2 Al and 2 Co; C to 1 Al and 2 Co; H to 1 Co (×2); C to 1 Co"}}, "at_the_top": {"bonds_to_the_slab_Å": {"Al1–Co(s)": [2.21, 2.86], "Al1–Al(s)": [2.9, 2.9], "C2–Co(s)": [2.17], "C2–Al(s)": [2.32], "H6–Co(s)": [1.76]}, "own_bonds_Å": {"C2–C5": 1.54, "C5–H6": 1.16, "C5–C7": 1.53, "C5–C11": 1.53, "Al1–N19": 1.93, "C15–N19": 1.45, "Al1–C20": 2.36, "N19–C20": 1.34, "C20–C21": 1.49, "Al1–N25": 1.93, "C20–N25": 1.34, "N25–C26": 1.45}, "bader_charge_e": 0.49, "bader_charges_e": {"Al1": 1.87, "C2": -0.45, "C5": 0.03, "C7": 0.02, "C11": 0.02, "C15": 0.36, "N19": -1.37, "C20": 0.98, "C21": 0.01, "N25": -1.37, "C26": 0.36}, "work_function_eV": {"clean": 5.01, "with_it": 3.57}, "d_band_centre_of_the_bonded_atoms_when_clean_eV": -0.72, "largest_move_of_a_slab_atom_Å": 0.24, "wavenumbers_cm-1": "49i 32 42 47 54 57 70 94 104 105 116 136 140 150 158 175 199 215 239 262 270 277 314 321 393 437 516 524 549 582 584 798 799 858 923 931 936 1002 1008 1051 1061 1087 1099 1106 1127 1132 1139 1156 1220 1252 1336 1343 1347 1364 1384 1403 1415 1417 1422 1426 1433 1438 1440 1442 1445 1447 1476 1496 1509 2239 2807 2895 2903 2908 2912 2914 2941 2951 2952 2963 2973 2995 2998 2999 3000 3012 3057", "structure_Å": "Al1 0.00 0.00 1.87; C2 -3.02 -1.34 1.80; H3 -3.57 -0.43 2.12; H4 -2.06 -1.25 2.34; C5 -3.77 -2.56 2.38; H6 -4.26 -3.26 1.60; C7 -2.82 -3.48 3.17; H8 -3.32 -4.42 3.45; H9 -2.50 -2.96 4.09; H10 -1.92 -3.74 2.59; C11 -4.95 -2.13 3.26; H12 -4.57 -1.58 4.14; H13 -5.52 -3.00 3.61; H14 -5.64 -1.47 2.71; C15 -1.65 1.92 3.87; H16 -2.62 1.56 4.26; H17 -1.16 2.52 4.66; H18 -1.85 2.58 3.02; N19 -0.81 0.83 3.42; C20 -0.37 -0.17 4.20; C21 -0.65 -0.29 5.66; H22 -1.68 -0.65 5.81; H23 -0.56 0.69 6.15; H24 0.03 -1.00 6.14; N25 0.32 -1.05 3.46; C26 0.95 -2.26 3.96; H27 1.78 -2.04 4.65; H28 1.36 -2.81 3.11; H29 0.23 -2.92 4.47; Al(s) -1.71 1.28 -0.09; Al(s) 0.63 -2.05 -0.07; Co(s) 0.63 0.44 -0.20; Co(s) -1.77 -1.27 0.03; Al(s) -4.03 -0.32 -0.02; Co(s) -3.98 -2.85 -0.08"}}, "notes": ["Whatever has over nine atoms other than H is in a wider cell than the rest. Each energy is taken against its own cell's clean slab."], "run_times": ["a search for a fragment's poses with the learned potential PET-MAD (141 atoms): 1,246 s on 16 vCPUs (AMD EPYC).", "a search for a step's saddles with the learned potential PET-MAD (141 atoms): 4,992 s on 16 vCPUs (Intel Xeon).", "rev-vdW-DF2 search for a saddle and its ends in our DFT code, with the learned potential PET-MAD choosing the steps, 2 runs (141 atoms): 979 to 4,150 s each on 16 vCPUs (AMD EPYC).", "rev-vdW-DF2 relaxation of a slab in our DFT code (112 atoms): 90 s on 16 vCPUs (AMD EPYC).", "rev-vdW-DF2 single point on a slab in our DFT code, with a search for lower electronic states, 3 runs (112 to 141 atoms): 39 to 1,596 s each on 16 vCPUs (AMD EPYC).", "r²SCAN+rVV10 single point on a slab in our DFT code, with a search for lower electronic states, 2 runs (112 to 141 atoms): 167 to 229 s each on 16 vCPUs (AMD EPYC).", "optB88-vdW single point on a slab in our DFT code, with a search for lower electronic states, 2 runs (112 to 141 atoms): 59 to 124 s each on 16 vCPUs (AMD EPYC, Intel Xeon).", "RPBE single point on a slab in our DFT code, with a search for lower electronic states, 2 runs (112 to 141 atoms): 37 to 55 s each on 16 vCPUs (AMD EPYC).", "searches for saddles and their ends with a learned potential, and not DFT (141 atoms): 50 s on one shared H100.", "rev-vdW-DF2 force constants of an adsorbate by finite differences in our DFT code, 5 runs (141 atoms): 874 to 1,991 s each on 16 vCPUs (AMD EPYC, Intel Xeon)."]}